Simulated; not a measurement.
{"formula": "TiV5Pd2", "space_group": "P-4m2", "property": "plasma frequency and Fermi velocity", "method": {"name": "r²SCAN", "program": "The DFT code and BoltzTraP2 26.3.1", "known_error": "In our tests on 28 metals, its plasma frequencies missed the measured ones by 13% in the median and were mostly too high, most of all in the magnets Fe and FeSn, at 1.7 and 2.6 times the measured."}, "notes": ["BoltzTraP2 interpolated the bands from 1328 irreducible k-points. The sums over the Fermi surface are at 300 K, without spin–orbit coupling, averaged over magnetic domains. The plasma frequency is Drude's, unscreened. All electrons are taken to have one mean free path λ, which isn't calculated. Correlations that make electrons heavier are left out.", "These are the figures of the magnetic order that is given, and can change much with that order.", "The remaining notes are on the crystal's structure and ground state.", "r²SCAN can give a metal moments that are too large, or that the real one lacks, and can choose the wrong order."], "values": {"plasma_frequency_eV": 2.38, "rms_fermi_velocity_1e5_m_per_s": 1.76, "resistivity_times_mean_free_path_1e-16_ohm_m2": 16.8, "lowest_plasma_frequency_eV": 2.2, "highest_plasma_frequency_eV": 2.71, "resistivity_times_mean_free_path_along_best_axis_1e-16_ohm_m2": 13.3, "resistivity_times_mean_free_path_along_worst_axis_1e-16_ohm_m2": 19.4}, "structure": {"cell": {"a": 4.833, "c": 4.85}, "sites": [["Ti", "1a", 0, 0, 0], ["V", "1d", 0, 0, 0.5], ["V", "4k", 0.2496, 0.5, 0.2557], ["Pd", "2g", 0, 0.5, 0.7528]], "relaxed_in": "r²SCAN", "starting_structure": "a calculated one from the Open Quantum Materials Database"}, "ground_state": {"method": "r²SCAN", "program": "dft", "energy_above_hull_meV_per_atom": 59, "magnetic_order": "antiferromagnetic"}, "notes_on_the_results": {"notes": ["The plasma frequency is 2.20 eV in the ab plane and 2.71 along c, with a root mean square of 2.38. On their own k-mesh, these sums have 1.00 states per eV and atom at the Fermi level.", "The resistivity times λ is 19.4 × 10⁻¹⁶ Ω m² in the ab plane and 13.3 along c, with a harmonic mean of 16.8."]}, "run_times": {"this_property": ["r²SCAN single point with band energies, 6 runs (8 atoms, 700 k-points, spin-polarised): from 32 s (bands at 185 k-points) to 58 s (bands at 320 k-points) on 16 vCPUs (AMD EPYC), summing to 5.0 min.", "BoltzTraP2, band interpolation and Boltzmann transport, 3 runs (8 atoms, 16 bands): from 6 s (185 irreducible k-points) to 14 s (1,328 irreducible k-points) on 4 vCPUs (Intel Xeon), summing to 26 s.", "Together these used 81 vCPU-minutes."]}}